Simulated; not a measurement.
{"formula": "Nb4Ir5Ga", "space_group": "Pmmm", "property": "orbital make-up of the electronic states", "method": {"name": "r²SCAN, with Löwdin's projections of the states", "program": "our DFT code", "known_error": "In our tests on 61 crystals, our DFT code and VASP agreed within 0.05 eV on a centre and 1 point on a share nine times in ten, but another choice of orbitals often changes a share by 10 to 60% of itself, and typically moves a centre by 0.1 eV, or by 0.3 for an early metal's d and 0.7 for a metal's p."}, "notes": ["Our DFT code projects the states on free atoms' orbitals, made orthogonal by Löwdin's method, and our own script averages over energy, so counts and shares are approximate.", "A shell's centre is the mean energy of the middle 80% of its filled states, over all its element's atoms, and its marks are the means around their 10% and 90% points. Its count includes its share of the bonds, so a formally empty shell has one too.", "Energies are from the Fermi level, and states are counted down to −12 eV, or −17 for Nb 4d, Ga 4s and Ga 4p. A shell may have gaps between its marks, so its centre is a mean and needn't be a level. Weight in a distant band can pull a mark far out, and the centre too.", "Densities of states are of both spins, and are converged to about 5%, except beside narrow peaks and in dips. Those at the Fermi level are averaged over about 0.1 eV, so beside a steep edge they take in its tail.", "The rest of the states lies in shells that aren't named, such as most elements' outer s, or in no orbital, as between the atoms. Most metals' empty p shells aren't projected on, so their neighbours' counts and shares take in part of that weight.", "These states are calculated without spin–orbit coupling, which would split Ir 5d."], "structure": {"cell": {"a": 2.864, "b": 3.8, "c": 14.291}, "sites": [["Nb", "2q", 0, 0, 0.0982], ["Nb", "2q", 0, 0, 0.3024], ["Ir", "1f", 0.5, 0.5, 0], ["Ir", "2t", 0.5, 0.5, 0.2011], ["Ir", "2t", 0.5, 0.5, 0.4043], ["Ga", "1c", 0, 0, 0.5]], "relaxed_in": "r²SCAN", "starting_structure": "a calculated one from the Alexandria database"}, "values": {"filled_shells": {"Nb 4d": {"electrons_per_atom": 4.2, "centre_eV": -2.87, "lower_mark_eV": -5.6, "upper_mark_eV": -0.4}, "Ir 5d": {"electrons_per_atom": 7.9, "centre_eV": -3.25, "lower_mark_eV": -5.3, "upper_mark_eV": -1.1}, "Ga 4s": {"electrons_per_atom": 1.1, "centre_eV": -7.65, "lower_mark_eV": -10.2, "upper_mark_eV": -2.4}, "Ga 4p": {"electrons_per_atom": 2.3, "centre_eV": -4.47, "lower_mark_eV": -8.1, "upper_mark_eV": -1.0}}, "states_at_the_fermi_level_per_eV_per_atom": 0.67, "mean_states_per_eV_per_atom_in_ranges_from_the_fermi_level": {"−1.5 to 0 eV": 0.83, "−0.3 to 0 eV": 0.75, "0 to 0.3 eV": 0.58, "0 to 1.5 eV": 0.53}, "shares_at_the_fermi_level_percent": {"Nb 4d": 55, "Ir 5d": 30, "Ga 4p": 3, "the rest": 11}, "states_at_the_fermi_level_per_eV_per_atom_of_its_element": {"Nb 4d": 0.92, "Ir 5d": 0.4, "Ga 4s": 0.023, "Ga 4p": 0.22}}, "ground_state": {"method": "r²SCAN", "program": "our DFT code", "energy_above_hull_meV_per_atom": 69, "magnetic_order": "none"}, "notes_on_the_results": {"notes": ["Within 1.5 eV of the Fermi level the density of states, per eV and atom and averaged over about 0.1 eV, is highest (0.99) at −0.50 eV. Within 1.5 eV of the Fermi level it is lowest (0.41) at +1.10 eV."]}, "run_times": {"this_property": ["Our DFT code, r²SCAN single point with density of states (10 atoms, 324 k-points, 1,955-point k-mesh for the density of states): 26 s on 16 vCPUs (AMD EPYC)."]}}